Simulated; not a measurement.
{"formula": "Ba2Co9O14", "space_group": "R-3", "property": "a calculation that gave no result", "of": {"calculation": "magnetocrystalline anisotropy", "settings": {"functional": "r2SCAN", "self-consistent": false}}, "method": {"name": "magnetocrystalline anisotropy, for the crystal as relaxed in r²SCAN+U (U = 2.3 eV on Co)", "program": "dft"}, "notes": ["The remaining notes are on the crystal's structure and ground state.", "In our tests on oxides, the gap in r²SCAN with a U missed measured ones by 0.5 eV on average, and was about as often too wide as too narrow.", "r²SCAN+U can choose the wrong magnetic order, or give one to a crystal that really has none.", "With a U, an order of the d orbitals can distort a crystal far more than it really does."], "structure": {"cell": {"a": 5.701, "c": 28.985}, "sites": [["Ba", "6c", 0, 0, 0.3824], ["Co", "3a", 0, 0, 0], ["Co", "3b", 0, 0, 0.5], ["Co", "6c", 0, 0, 0.0871], ["Co", "6c", 0, 0, 0.2662], ["Co", "9d", 0.5, 0, 0.5], ["O", "6c", 0, 0, 0.1998], ["O", "18f", 0.0265, 0.5127, 0.796], ["O", "18f", 0.0362, 0.5143, 0.6226]], "relaxed_in": "r²SCAN+U (U = 2.3 eV on Co)", "starting_structure": "a measured one from the Crystallography Open Database"}, "ground_state": {"method": "r²SCAN+U", "program": "dft", "energy_above_hull_meV_per_atom": 10, "magnetic_order": "ferromagnetic"}, "notes_on_the_results": {"notes": ["The anisotropy is not settled, since the spins' response to spin–orbit coupling comes out unstable. An unstable response may be the method's fault, or the calculated collinear order may be no minimum.", "The remaining notes are on the crystal's structure and ground state.", "The crystal's structure is within 0.1 Å of space group R-3m.", "The crystal's relaxation began in space group R-3m with 25 atoms in the primitive cell, and didn't keep that symmetry."]}, "run_times": {"this_calculation": ["r²SCAN single point with force-theorem magnetic anisotropy, stopped by an error, 3 runs (25 atoms, 32 k-points, spin-polarised): 97 s to 2.2 min each on 16 vCPUs (AMD EPYC), summing to 5.7 min."]}}